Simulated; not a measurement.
{"formula": "PbBi2Ta2O9", "space_group": "Cmcm", "property": "band gap under pressure", "method": {"name": "r²SCAN, from cells of slightly less and more volume with the shape and atoms relaxed, at 0 K", "program": "dft", "known_error": "In our tests of r²SCAN on nine mostly stiff crystals without moments, the gap's dE/d ln V was on average 1.0 eV from the measured one and its dE/dP 7 meV per GPa, though a soft crystal's error per GPa can be many times that."}, "notes": ["The slopes leave out spin–orbit coupling, which can change them."], "caution": "Some of these results are doubtful; see the notes after them.", "structure": {"cell": {"a": 24.987, "b": 5.56, "c": 5.551}, "sites": [["Pb", "4c", 0, 0.2487, 0.25], ["Bi", "8g", 0.2004, 0.2902, 0.25], ["Ta", "8g", 0.0855, 0.7484, 0.25], ["O", "4c", 0, 0.7938, 0.25], ["O", "8e", 0.0876, 0, 0], ["O", "8e", 0.2493, 0, 0], ["O", "8e", 0.4304, 0, 0], ["O", "8g", 0.1587, 0.6751, 0.25]], "relaxed_in": "r²SCAN", "starting_structure": "a calculated one from the Materials Cloud three-dimensional crystals database, as copied in the data set Massive Atomic Diversity"}, "values": {"gap_slope_with_pressure_meV_per_GPa": -12.6, "gap_slope_with_log_volume_eV": 1.27, "least_direct_gap_slope_with_log_volume_eV": -1.19, "hydrostatic_bulk_modulus_GPa": 101}, "ground_state": {"method": "r²SCAN", "program": "dft", "energy_above_hull_meV_per_atom": 12, "band_gap_eV": 2.42, "band_gap_with_spin_orbit_eV": 2.33, "magnetic_order": "none"}, "notes_on_the_results": {"notes": ["With 2% less and more volume (steps of 0.02 in ln V), and the shape and atoms relaxed, the pressure changes by +2.15 and −1.88 GPa, which is a bulk modulus of 101 GPa. Each 1% of volume changes a by 0.62%, b by 0.14% and c by 0.24%.", "The r²SCAN gap changes by −25 meV when squeezed and by +26 meV when stretched, so dE/d ln V is 1.27 eV and dE/dP is −12.6 meV per GPa.", "The least direct gap changes by +22 meV when squeezed and by −26 meV when stretched, so its dE/d ln V is −1.19 eV and its dE/dP is 11.8 meV per GPa.", "Its elastic constants didn't settle whether the structure is mechanically stable, and these results are for it with its symmetry kept.", "The remaining notes are on the crystal's structure and ground state.", "Another structure of this formula, one built by analogy with a form of PbBi₂Nb₂O₉, in space group Cmc2_1, lies 6 meV per atom below the crystal.", "Without spin–orbit coupling, a wide gap in r²SCAN of an oxide of Bi is typically within about 10% of the measured edge of absorption."]}, "run_times": {"this_property": ["r²SCAN relaxation in a fixed cell, 6 runs (28 atoms, 100 k-points): from 21 s (6 steps) to 75 s (7 steps) on 16 vCPUs, summing to 3.5 min.", "r²SCAN single point with band energies, 3 runs (28 atoms, bands at 27 k-points): from 12 s (32 k-points) to 19 s (36 k-points) on 16 vCPUs (Intel Xeon), summing to 45 s.", "Together these used 69 vCPU-minutes."]}}